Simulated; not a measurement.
{"formula": "Sr3P2", "space_group": "I-42d", "property": "lattice thermal conductivity", "of": {"temperature_K": 300}, "method": {"name": "the phonons' Boltzmann equation with three-phonon, four-phonon and isotope scattering, and wave-like tunnelling between branches, on forces from r²SCAN+rVV10", "program": "The DFT code, phono3py 4.13 and FourPhonon 1.3, with our own scripts for the force constants", "known_error": "In our test of r²SCAN near 300 K on 44 crystals that are bonded in three dimensions, it lay typically 13% above single crystals' measured values and 50% above polycrystals', and one in ten was off by a factor of 2."}, "notes": ["The conductivity is a mean over directions, for the perfect lattice as it is at 0 K, whether or not that survives to this temperature.", "The force constants were fitted to the forces in 36 randomly displaced supercells, with Born charges found by perturbation theory with r²SCAN.", "The strongest bonds set the cubic forces' share, which says little of a loosely held atom.", "The carriers' medians are weighted by the heat that each mode carries, and that of the free path needn't be the product of the other two. These medians follow whichever modes still carry the heat, so more scattering can raise them.", "Branches are counted from the lowest at each wavevector.", "The phonons' mesh has 150 wavevectors, and a listed mode's share of the heat is that of all its equivalent wavevectors together. The modes nearest Γ also stand for the longer waves that the mesh misses, so their shares, and those of the lowest frequencies, depend on the mesh.", "Tunnelling between branches is in the conductivity, and is left out of the shares of the heat and of the medians.", "An element's sites are numbered in the order in which the structure lists them.", "Wavevectors q are in the reciprocal axes of the conventional cell."], "caution": "The crystal's structure or ground state is in some doubt; see the notes after the results.", "values": {"conductivity_W_per_m_K": 1.4, "conductivity_by_axis_W_per_m_K": {"a": 1.3, "b": 1.3, "c": 1.4}, "isotopically_pure_conductivity_W_per_m_K": 1.4, "conductivity_in_100_nm_grains_W_per_m_K": 1.0, "conductivity_by_axis_within_one_100_nm_grain_W_per_m_K": {"a": 1.0, "b": 1.0, "c": 0.99}, "frequency_below_which_heat_is_carried_in_100_nm_grains_cm-1": {"50%": 38, "90%": 88}, "percent_of_heat_by_the_lowest_three_branches_in_100_nm_grains": 68, "lattice_thermal_diffusivity_mm2_per_s": 1.0, "isochoric_heat_capacity_MJ_per_m3_K": 1.31, "heat_carriers": {"median_free_path_nm": 36, "median_speed_km_per_s": 2.3, "median_lifetime_ps": 13, "percent_of_heat_capacity_that_carries_half_the_heat": 0.42}, "frequency_below_which_heat_is_carried_cm-1": {"50%": 34, "90%": 68}, "percent_of_heat_by_frequency_cm-1": {"0 to 20": 25, "20 to 40": 40, "40 to 60": 22, "60 to 80": 5, "80 to 100": 2, "100 to 120": 2, "over 120": 4}, "percent_of_heat_by_branch": {"1": 26, "2": 27, "3": 23, "4": 3, "5": 5, "6": 1, "7 to 120": 14}, "modes_that_carry_the_most_heat": [{"branch": 3, "at": "q = (1/5, 0, 1/3)", "equivalent_wavevectors": 8, "frequency_cm-1": 36, "speed_km_per_s": 4.1, "lifetime_ps": 13, "percent_of_heat": 6.9}, {"branch": 3, "at": "q = (1/5, 0, 0)", "equivalent_wavevectors": 4, "frequency_cm-1": 33, "speed_km_per_s": 4.4, "lifetime_ps": 14, "percent_of_heat": 5.3}, {"branch": 2, "at": "q = (1/5, 0, 0)", "equivalent_wavevectors": 4, "frequency_cm-1": 17, "speed_km_per_s": 2.3, "lifetime_ps": 45, "percent_of_heat": 4.7}, {"branch": 1, "at": "q = (1/5, 0, 1/3)", "equivalent_wavevectors": 8, "frequency_cm-1": 18, "speed_km_per_s": 2.1, "lifetime_ps": 33, "percent_of_heat": 4.7}, {"branch": 2, "at": "q = (1/5, 0, 1/3)", "equivalent_wavevectors": 8, "frequency_cm-1": 23, "speed_km_per_s": 2.9, "lifetime_ps": 18, "percent_of_heat": 4.6}, {"branch": 1, "at": "q = (1/5, 0, 0)", "equivalent_wavevectors": 4, "frequency_cm-1": 15, "speed_km_per_s": 2.1, "lifetime_ps": 44, "percent_of_heat": 3.8}, {"branch": 2, "at": "q = (0, 0, 1/3)", "equivalent_wavevectors": 2, "frequency_cm-1": 10, "speed_km_per_s": 2.4, "lifetime_ps": 140, "percent_of_heat": 3.5}, {"branch": 1, "at": "q = (0, 0, 1/3)", "equivalent_wavevectors": 2, "frequency_cm-1": 10, "speed_km_per_s": 2.4, "lifetime_ps": 140, "percent_of_heat": 3.5}], "heat_capacity_weighted_anharmonic_linewidth_percent_of_frequency": 2.7, "cubic_forces_at_classical_thermal_displacements_percent_of_harmonic": 17, "four_phonon_percent_of_heat_carrying_phonons_scattering": 6, "tunnelling_percent_of_conductivity": 22}, "structure": {"cell": {"a": 9.299, "c": 27.779}, "sites": [["Sr", "16e", 0.0616, 0.1889, 0.065], ["Sr", "16e", 0.0688, 0.1913, 0.3902], ["Sr", "16e", 0.0818, 0.1624, 0.7313], ["P", "8c", 0, 0, 0.1633], ["P", "8d", 0.379, 0.25, 0.125], ["P", "16e", 0.1469, 0.2393, 0.2875]], "relaxed_in": "r²SCAN+rVV10", "starting_structure": "a calculated one from the Materials Project"}, "ground_state": {"method": "r²SCAN+rVV10", "program": "dft", "energy_above_hull_meV_per_atom": 0, "magnetic_order": "none"}, "notes_on_the_results": {"notes": ["The conductivity would be 5% higher without four-phonon scattering, and 1% higher in the relaxation-time approximation.", "Our own correction for the longest sound waves, which phono3py's mesh samples poorly, gives 13% of the conductivity.", "The grains' walls are taken to scatter every phonon. The conductivity in grains includes 0.31 W/(m K) of tunnelling, which was calculated again with the walls' scattering added to the modes' widths. The values by axis within one grain include tunnelling.", "Tunnelling isn't calculated again for the mean values without four-phonon scattering and with one isotope of each element, but is held at 0.31 W/(m K).", "By the fitted force constants, the lowest optical mode at Γ is 46 cm⁻¹, moving the atoms mostly perpendicular to c, with 87% of its kinetic energy on Sr (47% on Sr1 and 28% on Sr3) and 13% on P; and the lowest mode of the waves that double the cell, at the zone-boundary point q = (0, 0, 1), is 28 cm⁻¹, moving the atoms mostly perpendicular to c, with 84% of its kinetic energy on Sr (31% on Sr1 and 29% on Sr2) and 16% on P. Under 40 cm⁻¹ the fit can be off by tens of cm⁻¹, and can hide a weak instability. A mode can be low because its atoms are heavy, so these shares needn't show which atom is held most loosely.", "A separate calculation of its harmonic spectrum, by frozen waves, found no imaginary mode at its own wavevectors.", "The remaining notes are on the crystal's structure and ground state.", "An estimate puts this formula's other structure higher. It rests on a stored DFT result in the DFT code's r²SCAN, shifted by a fit to the scale of the DFT code's r²SCAN+rVV10. Only the shift depends on a structure that a learned potential relaxed.", "In r²SCAN+rVV10, a gap as narrow as this crystal's is often half the real one, or less."]}, "run_times": {"this_property": ["Drawing of randomly displaced supercells: 4 s on 4 vCPUs (Intel Xeon).", "r²SCAN+rVV10 single point, 32 runs: from 44 s (120 atoms, 2×2×2 k-mesh) to 6.3 min (200 atoms, 12 k-points) on 16 vCPUs, summing to 70 min.", "r²SCAN+rVV10 single point, 8 runs: from 5 s (200 atoms, 4 k-points) to 10 s (200 atoms, 12 k-points) on one H100 GPU, summing to 57 s.", "r²SCAN DFPT permittivity and Born charges with their ground state (40 atoms, 32 k-points, further k-points of its own for the field's response): 15 s on one H100 GPU.", "phono3py and FourPhonon, phonon Boltzmann transport with three-phonon scattering and randomly sampled four-phonon processes, after a fit of force constants to given forces (40 atoms, 150 three-phonon q-points): 7.5 min on 16 vCPUs (AMD EPYC).", "Together these used 21 vCPU-hours and 72 s of an H100."]}}